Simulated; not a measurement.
{"series": "Loss of a proton from M(IV) with 2 × acetate, at a net charge of 0", "what_changes": "the element M", "about": "These values are gathered from the members' own records, and the series may have further members that aren't given here. A pair of members is compared in the methods that have both. The methods disagree on it if two put it in opposite orders, each by more than any stated margin, and it's otherwise too close to tell if one is within that margin. Signs are counted likewise. A percentage is null where the mean size is within the margin. Agreement between methods doesn't show that they're right.", "quantities": [{"quantity": "pKa, with 12 outer waters", "methods_and_checks": ["Single points in def2-TZVPD and SMD water, with any CCSD(T) in a local approximation (DLPNO) and near its basis limit, on B3LYP-D4's structures and vibrations of the lowest forms that a learned potential proposed, at 25 °C. Any CCSD(T) has ωB97M-V's outer waters. All methods share their arrangements, which scatter by about 6 kJ/mol a solute, so small differences between members may be chance. Against 183 pKa values of complexes and oxoacids that were measured, or follow from measured constants, ωB97M-V's values with 12 outer waters were 1.6 powers of ten off on average (26% of their mean size), with a mean error of −0.3. The other methods' average misses were: PBE0-D3(BJ) 2.2, r²SCAN-D4 2.6, CCSD(T) 2.1 (on 81). Between like-charged cases that differ only in the ion or the ligand, the 1548 changes were off by 55% of their measured mean size, and 90% of the 1221 of a power of ten or more had the right sign. Within one oxidation state, the 563 changes were off by 80% of their measured mean size, and 85% of the 362 of a power of ten or more had the right sign. The check of ωB97M-V, whose marks were 2 powers of ten, 50% and 85%, was missed. ", {"for": ["Ti"], "about": "The local approximation can err more for a metal's oxo ions than for other species. On seven such reactions it was within 0.04 eV of canonical CCSD(T) for four, and off by 1.0, 2.2 and 2.3 powers of ten for the rest, the last being for HMnO₄'s pKa with no outer waters, which it puts at −2.0 against the canonical −4.3 (about 50% off)."}], "members": [{"member": "Si", "note": "[Si(C₂H₃O₂)₂(OH)₂(H₂O)] ⇌ [Si(C₂H₃O₂)₂(OH)₃]⁻ + H⁺.", "ωB97M-V": -2.8, "PBE0-D3(BJ)": -3.3, "r²SCAN-D4": -3.6}, {"member": "Ti", "note": "[TiO(C₂H₃O₂)₂(H₂O)₂] ⇌ [Ti(C₂H₃O₂)₂(OH)₃]⁻ + H⁺.", "ωB97M-V": 5.2, "PBE0-D3(BJ)": 2.3, "r²SCAN-D4": 2.7}, {"member": "Ge", "note": "[Ge(C₂H₃O₂)(C₂H₄O₂)(OH)₃] ⇌ [Ge(C₂H₃O₂)₂(OH)₃]⁻ + H⁺.", "ωB97M-V": 0.6, "PBE0-D3(BJ)": 0.5, "r²SCAN-D4": -0.3, "CCSD(T)": 0.6}, {"member": "Zr", "note": "[Zr(C₂H₃O₂)₂(OH)₂(H₂O)] ⇌ [Zr(C₂H₃O₂)₂(OH)₃]⁻ + H⁺.", "ωB97M-V": 4.7, "PBE0-D3(BJ)": 4.2, "r²SCAN-D4": 3.5, "CCSD(T)": 5.1}, {"member": "Hf", "note": "[Hf(C₂H₃O₂)₂(OH)₂(H₂O)₂] ⇌ [Hf(C₂H₃O₂)₂(OH)₃(H₂O)]⁻ + H⁺.", "ωB97M-V": 5.5, "PBE0-D3(BJ)": 4.5, "r²SCAN-D4": 4.6, "CCSD(T)": 5.9}]}, {"quantity": "pKa, with no outer waters", "methods_and_checks": ["Single points in def2-TZVPD and SMD water, with any CCSD(T) in a local approximation (DLPNO) and near its basis limit, on B3LYP-D4's structures and vibrations of the lowest forms that a learned potential proposed, at 25 °C. Each species' form was chosen by ωB97M-V, allowing for outer waters, and so needn't be its lowest without them, or in another method. Against 184 pKa values of complexes and oxoacids that were measured, or follow from measured constants, ωB97M-V's values with no outer waters were 3.7 powers of ten off on average (61% of their mean size), with a mean error of −1.6. The other methods' average misses were: PBE0-D3(BJ) 3.7, r²SCAN-D4 3.6, LC-ωPBE-D3(BJ) 3.8, CCSD(T) 4.3 (on 98). Between like-charged cases that differ only in the ion or the ligand, the 1583 changes were off by 91% of their measured mean size, and 87% of the 1256 of a power of ten or more had the right sign. Within one oxidation state, the 564 changes were off by 118% of their measured mean size, and 85% of the 363 of a power of ten or more had the right sign. The check of ωB97M-V, whose marks were 2 powers of ten, 50% and 85%, was missed. ", {"for": ["Ti"], "about": "The local approximation can err more for a metal's oxo ions than for other species. On seven such reactions it was within 0.04 eV of canonical CCSD(T) for four, and off by 1.0, 2.2 and 2.3 powers of ten for the rest, the last being for HMnO₄'s pKa with no outer waters, which it puts at −2.0 against the canonical −4.3 (about 50% off)."}], "members": [{"member": "Si", "note": "[Si(C₂H₃O₂)₂(OH)₂] + H₂O ⇌ [Si(C₂H₃O₂)₂(OH)₃]⁻ + H⁺.", "ωB97M-V": 1.9, "PBE0-D3(BJ)": 3.7, "r²SCAN-D4": 2.1, "LC-ωPBE-D3(BJ)": 4.4, "CCSD(T)": 4.4}, {"member": "Ti", "note": "[TiO(C₂H₃O₂)₂(H₂O)₂] ⇌ [Ti(C₂H₃O₂)₂(OH)₃]⁻ + H⁺.", "ωB97M-V": 3.4, "PBE0-D3(BJ)": 4.3, "r²SCAN-D4": 3.5, "LC-ωPBE-D3(BJ)": 6.4}, {"member": "Ge", "note": "[Ge(C₂H₃O₂)(C₂H₄O₂)(OH)₃] ⇌ [Ge(C₂H₃O₂)₂(OH)₃]⁻ + H⁺.", "ωB97M-V": 0.1, "PBE0-D3(BJ)": 3.3, "r²SCAN-D4": 1.9, "LC-ωPBE-D3(BJ)": 2.9, "CCSD(T)": 1.6}, {"member": "Zr", "note": "[Zr(C₂H₃O₂)₂(OH)₂(H₂O)] ⇌ [Zr(C₂H₃O₂)₂(OH)₃]⁻ + H⁺.", "ωB97M-V": 4.6, "PBE0-D3(BJ)": 7.3, "r²SCAN-D4": 5.8, "LC-ωPBE-D3(BJ)": 7.4, "CCSD(T)": 6.7}, {"member": "Hf", "note": "[Hf(C₂H₃O₂)₂(OH)₂(H₂O)₂] ⇌ [Hf(C₂H₃O₂)₂(OH)₃(H₂O)]⁻ + H⁺.", "ωB97M-V": 4.9, "PBE0-D3(BJ)": 7.7, "r²SCAN-D4": 6.3, "LC-ωPBE-D3(BJ)": 7.7, "CCSD(T)": 7.0}]}]}